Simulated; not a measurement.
{"formula": "PbCo(PO4)2", "space_group": "C2/m", "property": "band gap", "method": {"name": "HSE06, without phonons or spin–orbit coupling, but for the values that name the coupling", "program": "dft", "known_error": "In our tests on 44 magnetic insulators of 3d metals, HSE06 missed the measured gap, mostly an edge of absorption, by 0.7 eV on average, and was usually too wide."}, "notes": ["Those differ slightly, which adds to the error of any difference between the runs, and can by itself fail a check.", "Whether the gap is direct is judged in the zone of the magnetic cell, which is twice as large as the crystal's primitive cell and folds its bands.", "That is with the moments along c, and is only an estimate, since a magnet's band edges may be other states in the two methods.", "The remaining notes are on the crystal's structure and ground state.", "r²SCAN+U can choose the wrong magnetic order, or give one to a crystal that really has none."], "structure": {"cell": {"a": 8.004, "b": 5.332, "c": 6.721, "beta": 91.31}, "sites": [["Pb", "2a", 0, 0, 0], ["Co", "2c", 0, 0, 0.5], ["P", "4i", 0.3504, 0, 0.747], ["O", "4i", 0.2409, 0, 0.5647], ["O", "4i", 0.2621, 0, 0.9489], ["O", "8j", 0.0344, 0.2612, 0.2519]], "relaxed_in": "r²SCAN+U (U = 2.3 eV on Co)", "starting_structure": "a calculated one from the Open Quantum Materials Database"}, "values": {"band_gap_eV": 1.9, "gap_type": "indirect, but nearly direct", "least_direct_gap_eV": 1.93, "band_gap_with_spin_orbit_eV": 1.92, "sizes_of_the_largest_moments_within_atomic_spheres_μB": {"Co": 2.6}}, "ground_state": {"method": "r²SCAN+U", "program": "dft", "energy_above_hull_meV_per_atom": 40, "band_gap_eV": 1.19, "band_gap_with_spin_orbit_eV": 1.21, "magnetic_order": "antiferromagnetic"}, "notes_on_the_results": {"notes": ["The gap with spin–orbit coupling is HSE06's, plus the 0.02 eV that the coupling adds to the gap in r²SCAN+U on this structure.", "The remaining notes are on the crystal's structure and ground state.", "Its competing phases had fewer starts in their searches, so one with Co may have a lower state too, which would raise the energy above the hull."]}, "run_times": {"this_property": ["HSE06 single point with band energies (24 atoms, 32 k-points, bands at 1 k-point, spin-polarised): 2.4 min on 16 vCPUs (Intel Xeon).", "PBEsol+U single point (24 atoms, 12 k-points, spin-polarised): 12 s on 4 vCPUs (Intel Xeon).", "PBEsol+U single point (24 atoms, 12 k-points, spin-polarised): 7 s on 16 vCPUs (Intel Xeon).", "PBEsol+U search for the lowest filling of the orbitals (24 atoms, 12 k-points, spin-polarised, light settings): 94 s on 4 vCPUs (Intel Xeon).", "HSE06 single point with band energies (24 atoms, 32 k-points, bands at 1 k-point, spin-polarised): 8.6 min on 16 vCPUs (Intel Xeon).", "Together these used 3.1 vCPU-hours."]}}